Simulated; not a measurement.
{"series": "Ions by the loss of F from NbF3Clₙ, in the gas", "what_changes": "the number of Cl ligands, n", "about": "These values are gathered from the members' own records, and the series may have further members that aren't given here. A pair of members is compared in the methods that have both. The methods disagree on it if two put it in opposite orders, each by more than any stated margin, and it's otherwise too close to tell if one is within that margin. Signs are counted likewise. A percentage is null where the mean size is within the margin. Agreement between methods doesn't show that they're right.", "quantities": [{"quantity": "the threshold at 0 K of dissociative attachment, with the electron on what is lost, in eV", "methods_and_checks": ["A threshold is the least energy that an electron has to bring for the parts at rest, with no barrier or resonance calculated, and a negative one means that the step gives out energy. Single points in PySCF, in a triple-zeta basis with diffuse functions (quadruple zeta for CCSD(T)), on ωB97X-D3(BJ) structures, with a shared spin–orbit shift and, unless the value is vertical, zero-point energy. A member may never have been made. Each ion has the lowest form that any start reached. Other isomers weren't searched for, and may lie lower. Thresholds of attachment aren't checked against measurements."], "members": [{"member": "e⁻ + NbF3 → NbF2 + F⁻", "note": "The singlet of NbF3 lies too close to its triplet to be sure of its spin.", "ωB97M-V": 2.39, "PBE0-D3(BJ)": 2.36, "r²SCAN-D4": 2.46, "B2GP-PLYP-D3(BJ)": 2.32, "CCSD(T)": 2.32}, {"member": "e⁻ + NbF3Cl2 → NbF2Cl2 + F⁻", "ωB97M-V": 1.44, "PBE0-D3(BJ)": 1.52, "r²SCAN-D4": 1.84, "B2GP-PLYP-D3(BJ)": 1.54, "CCSD(T)": 1.56}], "agreement": {"margin": 0.05, "all methods": {"on_each_member's_sign": {"agree": 2, "disagree": 0}, "on_each_pair's_order": {"agree": 1, "disagree": 0}}, "PBE0-D3(BJ) against ωB97M-V": {"on_each_member's_sign": {"agree": 2, "disagree": 0}, "on_each_pair's_order": {"agree": 1, "disagree": 0}, "mean_difference": 0.025, "mean_absolute_difference_as_percent_of_the_mean_size": 2.9, "mean_absolute_difference_in_changes_between_members_as_percent_of_their_mean_size": 11.6}, "r²SCAN-D4 against ωB97M-V": {"on_each_member's_sign": {"agree": 2, "disagree": 0}, "on_each_pair's_order": {"agree": 1, "disagree": 0}, "mean_difference": 0.235, "mean_absolute_difference_as_percent_of_the_mean_size": 12.3, "mean_absolute_difference_in_changes_between_members_as_percent_of_their_mean_size": 34.7}, "B2GP-PLYP-D3(BJ) against ωB97M-V": {"on_each_member's_sign": {"agree": 2, "disagree": 0}, "on_each_pair's_order": {"agree": 1, "disagree": 0}, "mean_difference": 0.015, "mean_absolute_difference_as_percent_of_the_mean_size": 4.4, "mean_absolute_difference_in_changes_between_members_as_percent_of_their_mean_size": 17.9}, "CCSD(T) against ωB97M-V": {"on_each_member's_sign": {"agree": 2, "disagree": 0}, "on_each_pair's_order": {"agree": 1, "disagree": 0}, "mean_difference": 0.025, "mean_absolute_difference_as_percent_of_the_mean_size": 5.0, "mean_absolute_difference_in_changes_between_members_as_percent_of_their_mean_size": 20.0}}}, {"quantity": "the threshold at 0 K of dissociative ionisation, in eV", "methods_and_checks": ["A threshold is the least energy that an electron has to bring for the parts at rest, with no barrier or resonance calculated, and a negative one means that the step gives out energy. Single points in PySCF, in a triple-zeta basis with diffuse functions (quadruple zeta for CCSD(T)), on ωB97X-D3(BJ) structures, with a shared spin–orbit shift and, unless the value is vertical, zero-point energy. A member may never have been made. Each ion has the lowest form that any start reached. Other isomers weren't searched for, and may lie lower. The check that follows covers only the members that are marked as within it. On 16 measured thresholds of dissociative ionisation (of halomethanes, three hydrides and three carbonyls), ωB97M-V is off by a mean of 0.25 eV (2.1%), which passes the limit of 3% that was set beforehand, as do its trends."], "members": [{"member": "e⁻ + NbF3 → NbF2⁺ + F + 2 e⁻", "note": "The singlet of NbF3 lies too close to its triplet to be sure of its spin.", "ωB97M-V": 13.65, "PBE0-D3(BJ)": 13.69, "r²SCAN-D4": 14.03, "B2GP-PLYP-D3(BJ)": 13.76, "CCSD(T)": 13.82}, {"member": "e⁻ + NbF3Cl2 → NbF2Cl2⁺ + F + 2 e⁻", "ωB97M-V": 12.92, "PBE0-D3(BJ)": 12.77, "r²SCAN-D4": 12.94, "B2GP-PLYP-D3(BJ)": 12.84, "CCSD(T)": 12.92}], "agreement": {"margin": 0.05, "all methods": {"on_each_member's_sign": {"agree": 2, "disagree": 0}, "on_each_pair's_order": {"agree": 1, "disagree": 0}}, "PBE0-D3(BJ) against ωB97M-V": {"on_each_member's_sign": {"agree": 2, "disagree": 0}, "on_each_pair's_order": {"agree": 1, "disagree": 0}, "mean_difference": -0.055, "mean_absolute_difference_as_percent_of_the_mean_size": 0.7, "mean_absolute_difference_in_changes_between_members_as_percent_of_their_mean_size": 26.0}, "r²SCAN-D4 against ωB97M-V": {"on_each_member's_sign": {"agree": 2, "disagree": 0}, "on_each_pair's_order": {"agree": 1, "disagree": 0}, "mean_difference": 0.2, "mean_absolute_difference_as_percent_of_the_mean_size": 1.5, "mean_absolute_difference_in_changes_between_members_as_percent_of_their_mean_size": 49.3}, "B2GP-PLYP-D3(BJ) against ωB97M-V": {"on_each_member's_sign": {"agree": 2, "disagree": 0}, "on_each_pair's_order": {"agree": 1, "disagree": 0}, "mean_difference": 0.015, "mean_absolute_difference_as_percent_of_the_mean_size": 0.7, "mean_absolute_difference_in_changes_between_members_as_percent_of_their_mean_size": 26.0}, "CCSD(T) against ωB97M-V": {"on_each_member's_sign": {"agree": 2, "disagree": 0}, "on_each_pair's_order": {"agree": 1, "disagree": 0}, "mean_difference": 0.085, "mean_absolute_difference_as_percent_of_the_mean_size": 0.6, "mean_absolute_difference_in_changes_between_members_as_percent_of_their_mean_size": 23.3}}}, {"quantity": "the threshold at 0 K of dissociative attachment, with the electron on what remains, in eV", "methods_and_checks": ["A threshold is the least energy that an electron has to bring for the parts at rest, with no barrier or resonance calculated, and a negative one means that the step gives out energy. Single points in PySCF, in a triple-zeta basis with diffuse functions (quadruple zeta for CCSD(T)), on ωB97X-D3(BJ) structures, with a shared spin–orbit shift and, unless the value is vertical, zero-point energy. A member may never have been made. Each ion has the lowest form that any start reached. Other isomers weren't searched for, and may lie lower. Thresholds of attachment aren't checked against measurements."], "members": [{"member": "e⁻ + NbF3 → NbF2⁻ + F", "note": "The singlet of NbF3 lies too close to its triplet to be sure of its spin.", "ωB97M-V": 4.61, "PBE0-D3(BJ)": 4.76, "r²SCAN-D4": 5.04, "B2GP-PLYP-D3(BJ)": 4.68, "CCSD(T)": 4.55}, {"member": "e⁻ + NbF3Cl2 → NbF2Cl2⁻ + F", "note": "CCSD(T) is unsure, since its triples move it by 0.64 eV for this value. The singlet of NbF2Cl2⁻ lies too close to its triplet to be sure of its spin.", "ωB97M-V": 2.77, "PBE0-D3(BJ)": 2.86, "r²SCAN-D4": 3.39, "B2GP-PLYP-D3(BJ)": 3.01, "CCSD(T)": 2.97}], "agreement": {"margin": 0.05, "all methods": {"on_each_member's_sign": {"agree": 2, "disagree": 0}, "on_each_pair's_order": {"agree": 1, "disagree": 0}}, "PBE0-D3(BJ) against ωB97M-V": {"on_each_member's_sign": {"agree": 2, "disagree": 0}, "on_each_pair's_order": {"agree": 1, "disagree": 0}, "mean_difference": 0.12, "mean_absolute_difference_as_percent_of_the_mean_size": 3.3, "mean_absolute_difference_in_changes_between_members_as_percent_of_their_mean_size": 3.3}, "r²SCAN-D4 against ωB97M-V": {"on_each_member's_sign": {"agree": 2, "disagree": 0}, "on_each_pair's_order": {"agree": 1, "disagree": 0}, "mean_difference": 0.525, "mean_absolute_difference_as_percent_of_the_mean_size": 14.2, "mean_absolute_difference_in_changes_between_members_as_percent_of_their_mean_size": 10.3}, "B2GP-PLYP-D3(BJ) against ωB97M-V": {"on_each_member's_sign": {"agree": 2, "disagree": 0}, "on_each_pair's_order": {"agree": 1, "disagree": 0}, "mean_difference": 0.155, "mean_absolute_difference_as_percent_of_the_mean_size": 4.2, "mean_absolute_difference_in_changes_between_members_as_percent_of_their_mean_size": 9.2}, "CCSD(T) against ωB97M-V": {"on_each_member's_sign": {"agree": 2, "disagree": 0}, "on_each_pair's_order": {"agree": 1, "disagree": 0}, "mean_difference": 0.07, "mean_absolute_difference_as_percent_of_the_mean_size": 3.5, "mean_absolute_difference_in_changes_between_members_as_percent_of_their_mean_size": 14.1}}}]}